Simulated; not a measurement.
{"material": "amorphous SiO₂/largely crystalline HfO₂ with an oxide layer of 75% P and 25% Dy", "family": "dipole layers between amorphous silica and largely crystalline hafnia", "design": {"dopant": "Dy", "codopant": "P", "share": 75}, "added_cations_1e14_per_cm2": {"Dy": 1.81, "P": 5.44}, "method": "Learned potentials made this structure. NEP89 quenched the two films, and PET-MAD relaxed them, and then, with every mass set to 25 u, melted the middle of the stack at 5000 K, held it at 3200 K for 4.5 ps, cooled it to 1400 K in 9 ps and then to 100 K, and relaxed it. r²SCAN in our DFT code at 500 eV (PAW, Γ point, dipole correction) then relaxed it for up to 12 steps, towards 0.12 eV/Å. Atoms tagged 0 stayed where the potentials put them, and those tagged 2 moved as one body. The undoped stacks' and crystalline oxides' values were calculated beforehand in our DFT code, with the same PAW files. A threshold shift is the vacuum step of a blank, which is the same stack with a layer of HfO₂, less this stack's. The learned potential is poor for open 4f shells, so it melted Y in place of Dy, and only the DFT relaxation tells the two apart. There Dy is trivalent, with its 4f electrons held in the core, so their levels are left out of the gap. In trials with P alone, no chain of bonds joined the silica to the hafnia in 3 of 16 cells. The shift of such a cell is that of two separate faces with the oxide between them, and not of a bonded gate stack.", "check_against_measurements": "This method missed its check: for six elements, differences between mean shifts were 0.32 V off, where 0.25 was allowed and predicting no change gives 0.44. That supports a large change's direction, and not its size. The other quantities are unchecked. Measured with Dy alone, in other stacks: about −0.25 V from a 1 nm cap, of which an unknown share reached the interface (Van Elshocht et al., Journal of Vacuum Science and Technology B 27, 209, 2009). No measured shift was compared for P.", "limits": "There is no silicon channel, gate metal or fixed charge, and the layer was put at the interface by hand. The potentials have no explicit long-range electrostatics. PET-MAD's energies favour large dipoles more than r²SCAN's do, so it probably exaggerates differences between layers. The slab's free faces can set its gap. The melt's height is fixed by an assumed volume for each oxide, which the added thickness mostly repeats.", "note": "This is one small glass. Its step scatters from glass to glass by 0.6 to 1.2 V, depending on the layer, so only the mean of many is a prediction. A state's shares are as our DFT code divides it among the atoms, and another division would give other shares.", "caution": "Some of these results are doubtful; see the notes after them.", "zero_of_the_shifts": "The blank only adds HfO₂ to HfO₂, which should shift nothing, yet its vacuum step lies 0.26 ± 0.05 V from that of the stack with no layer, for an unknown cause. So the zero of these shifts is unsure by about that much, and those from the blank were mostly more negative than the measured ones.", "threshold_shift_of_all_cells_V": {"mean": -0.463, "standard_error": 0.103, "cells": 126, "mean_from_the_stack_with_no_layer": -0.189}, "r2SCAN": {"vacuum_step_hafnia_less_silica_eV": -0.306, "slab_gap_eV": 4.368, "highest_filled_state_shares": {"Si": 0.0, "O": 0.96, "Hf": 0.04, "P": 0.0, "Dy": 0.0}, "lowest_empty_state_shares": {"Si": 0.23, "O": 0.69, "Hf": 0.05, "P": 0.01, "Dy": 0.01}, "threshold_shift_V": -1.715, "largest_force_left_eV_per_angstrom": 0.105, "dopants": {"Dy": {"effective_coordination_number": 5.04, "oxygen_bond_angstrom": 2.223, "share_of_its_oxygens_on_Si": 0.22, "share_of_its_oxygens_on_Hf": 0.33}, "P": {"effective_coordination_number": 3.87, "oxygen_bond_angstrom": 1.538, "share_of_its_oxygens_on_Si": 0.14, "share_of_its_oxygens_on_Hf": 0.48}}, "Si_O_Si_bridges": 45, "oxygens_on_one_Si": 6, "O_O_bonds": 0}, "structure_from_the_learned_potentials": {"cell_angstrom": [10.5, 10.5, 30.0], "elements": "Si O O Si O O Si O O O O O O O O O O O Si Si O Si O O O O Si Si O O Si O O Si Si O Si O Si Si O O O O Si Si O O O O O O O Si Si O O O Si Si Si O O Si O O O Si O O O Si O Hf Hf O Hf O O O Hf O O Hf O O O O O O Hf Hf Hf O O O O Hf O Hf Hf O O Hf Hf O O Hf O Hf Hf O Hf O Hf O Hf O O O O O Hf O O Hf O O O Hf O O O O O O O O O O O Hf O Hf P P P Dy O O O P O O O O O O O O O O O P Dy O O O P O", "tags": "11011001011100100110111101100100010001010000011110010010001101101000101011122212211221222112121122221112122112222112111122112212112121122122111211111111111111111111111111", "positions_angstrom": [[3.802, 10.156, 11.39], [3.533, 6.469, 9.886], [6.627, 9.704, 5.404], [8.971, 5.795, 10.35], [7.109, 7.911, 12.626], [6.718, 4.893, 7.598], [4.509, 2.993, 8.311], [5.877, 2.961, 9.208], [7.6, 8.615, 7.696], [0.958, 1.665, 12.446], [4.813, 7.234, 11.856], [9.03, 6.242, 11.92], [5.556, 5.339, 5.261], [1.045, 4.351, 5.922], [3.976, 9.695, 9.838], [8.348, 3.036, 8.261], [1.243, 9.675, 5.535], [7.696, 4.798, 10.07], [1.377, 8.353, 11.989], [0.204, 8.68, 6.312], [2.56, 9.431, 12.142], [0.063, 3.049, 12.571], [3.303, 1.182, 11.333], [0.487, 8.602, 10.687], [4.457, 6.346, 7.38], [7.353, 5.287, 13.675], [3.512, 6.391, 11.488], [7.862, 9.688, 6.481], [9.864, 2.401, 6.224], [2.046, 6.932, 11.805], [4.021, 10.445, 8.421], [7.293, 3.114, 5.813], [2.915, 6.08, 5.288], [0.429, 3.621, 9.778], [3.371, 5.82, 8.443], [4.822, 3.277, 6.732], [7.117, 3.914, 8.842], [9.0, 9.762, 9.603], [1.555, 5.878, 6.177], [8.001, 6.642, 13.168], [3.652, 4.265, 8.861], [3.831, 10.454, 5.3], [1.917, 5.953, 7.758], [3.85, 1.557, 8.51], [6.113, 4.17, 6.259], [1.74, 1.52, 11.013], [6.609, 8.566, 10.168], [8.565, 7.421, 14.498], [5.215, 9.772, 12.075], [1.891, 1.73, 6.153], [5.171, 9.845, 7.439], [1.806, 3.051, 10.47], [8.015, 0.734, 6.97], [0.844, 2.901, 6.658], [5.956, 8.372, 11.64], [9.223, 9.119, 5.803], [2.683, 10.059, 7.585], [0.941, 3.118, 8.271], [0.123, 9.614, 9.451], [7.961, 8.527, 9.261], [2.395, 0.167, 6.098], [0.987, 4.502, 12.668], [9.763, 3.07, 13.936], [8.362, 2.306, 6.79], [0.974, 0.481, 9.928], [4.749, 7.971, 5.382], [0.517, 7.113, 5.92], [4.431, 6.442, 5.766], [8.727, 7.129, 9.476], [0.293, 8.938, 7.919], [10.37, 5.152, 9.735], [5.069, 9.499, 5.84], [2.276, 7.217, 20.598], [0.784, 2.019, 20.532], [1.136, 8.998, 20.53], [3.752, 9.072, 22.92], [4.87, 7.323, 23.208], [6.235, 0.32, 24.681], [2.952, 1.847, 16.818], [3.751, 5.577, 22.92], [4.868, 0.322, 23.206], [0.443, 0.551, 17.459], [6.923, 4.888, 16.832], [7.533, 9.066, 24.309], [3.752, 2.074, 22.918], [4.93, 7.206, 20.976], [9.003, 5.569, 22.92], [6.279, 2.066, 22.722], [8.678, 0.316, 24.731], [0.011, 5.73, 19.22], [7.741, 8.414, 15.952], [2.285, 9.07, 24.313], [6.247, 5.552, 20.631], [3.428, 3.824, 24.732], [0.276, 7.349, 15.919], [10.366, 3.881, 21.079], [8.677, 3.815, 24.73], [4.867, 3.825, 23.206], [8.682, 7.318, 24.737], [7.53, 2.066, 24.307], [9.051, 0.194, 18.608], [9.898, 3.119, 11.046], [7.998, 5.104, 19.714], [2.282, 2.072, 24.308], [0.834, 9.13, 17.152], [0.986, 3.823, 24.682], [9.004, 9.066, 22.92], [3.729, 7.456, 19.1], [7.407, 7.315, 20.804], [10.122, 7.318, 23.212], [10.118, 3.818, 23.207], [1.033, 9.061, 22.729], [7.533, 5.567, 24.309], [2.399, 0.772, 20.396], [6.152, 9.079, 20.56], [3.434, 7.325, 24.739], [3.977, 2.034, 20.635], [6.061, 7.24, 16.323], [2.224, 8.808, 18.593], [5.009, 8.909, 18.991], [6.281, 9.064, 22.725], [6.24, 7.318, 24.682], [8.99, 7.138, 19.633], [9.24, 1.976, 19.511], [6.236, 3.821, 24.68], [2.282, 5.573, 24.312], [5.071, 0.336, 21.107], [1.029, 2.066, 22.724], [7.962, 7.056, 17.702], [9.484, 3.907, 18.9], [6.28, 5.568, 22.724], [7.824, 9.547, 19.612], [1.03, 5.566, 22.726], [9.467, 3.671, 16.932], [3.028, 5.227, 19.088], [3.428, 0.324, 24.731], [9.002, 2.065, 22.916], [10.261, 7.54, 21.137], [0.991, 7.317, 24.687], [0.987, 0.322, 24.682], [0.901, 3.087, 18.771], [1.472, 5.222, 20.608], [10.41, 0.15, 20.962], [10.118, 0.317, 23.207], [1.266, 7.6, 14.799], [2.22, 4.823, 13.55], [4.233, 2.417, 17.299], [8.124, 3.924, 15.138], [4.614, 2.126, 18.729], [3.428, 5.102, 12.558], [7.44, 1.863, 15.154], [6.604, 6.25, 17.363], [2.433, 3.407, 20.898], [10.258, 8.78, 18.938], [5.368, 1.838, 16.392], [5.713, 6.181, 18.638], [1.984, 6.242, 14.353], [0.631, 8.18, 13.464], [6.55, 10.106, 15.777], [3.523, 6.519, 17.162], [2.478, 3.751, 14.527], [9.163, 9.431, 16.803], [2.143, 8.699, 15.403], [3.062, 5.12, 17.532], [0.922, 2.689, 16.558], [1.8, 4.692, 16.887], [7.483, 1.097, 17.575], [4.222, 4.016, 17.167], [6.78, 1.054, 16.226], [5.125, 3.869, 21.042]]}, "structure_after_r2SCAN": {"cell_angstrom": [10.5, 10.5, 30.0], "elements": "Si O O Si O O Si O O O O O O O O O O O Si Si O Si O O O O Si Si O O Si O O Si Si O Si O Si Si O O O O Si Si O O O O O O O Si Si O O O Si Si Si O O Si O O O Si O O O Si O Hf Hf O Hf O O O Hf O O Hf O O O O O O Hf Hf Hf O O O O Hf O Hf Hf O O Hf Hf O O Hf O Hf Hf O Hf O Hf O Hf O O O O O Hf O O Hf O O O Hf O O O O O O O O O O O Hf O Hf P P P Dy O O O P O O O O O O O O O O O P Dy O O O P O", "tags": "11011001011100100110111101100100010001010000011110010010001101101000101011122212211221222112121122221112122112222112111122112212112121122122111211111111111111111111111111", "positions_angstrom": [[3.878, 10.008, 11.385], [3.745, 6.571, 9.776], [6.627, 9.704, 5.404], [9.039, 5.746, 10.26], [7.087, 7.648, 12.788], [6.718, 4.893, 7.598], [4.509, 2.993, 8.311], [5.875, 2.967, 9.204], [7.6, 8.615, 7.696], [1.016, 1.448, 12.388], [4.805, 7.165, 11.9], [9.084, 6.174, 11.817], [5.556, 5.339, 5.261], [1.045, 4.351, 5.922], [4.06, 9.648, 9.806], [8.348, 3.036, 8.261], [1.243, 9.675, 5.535], [7.728, 4.792, 10.041], [1.432, 8.147, 11.869], [0.204, 8.68, 6.312], [2.646, 9.194, 12.058], [0.159, 2.837, 12.552], [3.358, 1.028, 11.346], [0.488, 8.528, 10.647], [4.457, 6.346, 7.38], [7.299, 4.799, 13.21], [3.585, 6.311, 11.343], [7.862, 9.688, 6.481], [9.864, 2.401, 6.224], [2.054, 6.731, 11.527], [4.021, 10.445, 8.421], [7.293, 3.114, 5.813], [2.915, 6.08, 5.288], [0.492, 3.534, 9.802], [3.371, 5.82, 8.443], [4.822, 3.277, 6.732], [7.117, 3.914, 8.842], [9.007, 9.713, 9.613], [1.555, 5.878, 6.177], [7.97, 6.222, 13.03], [3.652, 4.265, 8.861], [3.831, 10.454, 5.3], [1.917, 5.953, 7.758], [3.85, 1.557, 8.51], [6.113, 4.17, 6.259], [1.817, 1.382, 10.973], [6.736, 8.379, 10.272], [8.53, 6.679, 14.479], [5.299, 9.658, 12.077], [1.891, 1.73, 6.153], [5.171, 9.845, 7.439], [1.875, 2.917, 10.443], [8.015, 0.734, 6.97], [0.844, 2.901, 6.658], [6.021, 8.226, 11.727], [9.223, 9.119, 5.803], [2.683, 10.059, 7.585], [0.941, 3.118, 8.271], [0.127, 9.565, 9.449], [8.006, 8.453, 9.254], [2.395, 0.167, 6.098], [1.136, 4.215, 12.71], [9.829, 2.748, 13.891], [8.362, 2.306, 6.79], [1.027, 0.398, 9.873], [4.749, 7.971, 5.382], [0.517, 7.113, 5.92], [4.431, 6.442, 5.766], [8.829, 7.065, 9.351], [0.293, 8.938, 7.919], [10.438, 5.062, 9.733], [5.069, 9.499, 5.84], [2.005, 6.376, 20.214], [0.553, 1.207, 20.13], [0.833, 8.15, 20.165], [3.506, 8.239, 22.508], [4.623, 6.49, 22.797], [5.988, -0.513, 24.27], [2.686, 1.178, 16.255], [3.504, 4.744, 22.509], [4.621, -0.511, 22.795], [0.18, -0.147, 17.224], [6.648, 4.286, 16.38], [7.287, 8.233, 23.898], [3.506, 1.241, 22.507], [4.644, 6.383, 20.569], [8.756, 4.736, 22.509], [6.032, 1.233, 22.311], [8.431, -0.517, 24.32], [-0.275, 4.925, 18.815], [7.431, 7.815, 15.613], [2.038, 8.237, 23.902], [5.952, 4.764, 20.223], [3.182, 2.991, 24.321], [0.35, 6.71, 15.575], [10.105, 3.08, 20.681], [8.431, 2.982, 24.319], [4.621, 2.992, 22.795], [8.436, 6.485, 24.326], [7.283, 1.232, 23.896], [8.741, -0.535, 18.264], [9.976, 2.998, 11.038], [7.688, 4.322, 19.287], [2.035, 1.239, 23.897], [0.582, 8.454, 16.884], [0.739, 2.99, 24.271], [8.758, 8.233, 22.508], [3.437, 6.656, 18.71], [7.127, 6.542, 20.347], [9.875, 6.485, 22.8], [9.871, 2.984, 22.796], [0.786, 8.228, 22.318], [7.286, 4.734, 23.898], [2.162, 0.01, 19.962], [5.847, 8.292, 20.156], [3.187, 6.492, 24.328], [3.745, 1.233, 20.196], [5.742, 6.617, 15.933], [1.925, 8.047, 18.304], [4.701, 8.108, 18.588], [6.034, 8.231, 22.314], [5.994, 6.485, 24.271], [8.727, 6.311, 19.222], [8.981, 1.202, 19.185], [5.989, 2.988, 24.269], [2.035, 4.74, 23.901], [4.799, -0.472, 20.697], [0.782, 1.233, 22.313], [7.613, 6.438, 17.355], [9.178, 3.117, 18.58], [6.034, 4.735, 22.313], [7.441, 8.925, 19.232], [0.784, 4.733, 22.315], [9.116, 2.921, 16.624], [2.692, 4.434, 18.627], [3.182, -0.509, 24.32], [8.755, 1.232, 22.505], [9.981, 6.696, 20.734], [0.744, 6.484, 24.276], [0.74, -0.511, 24.27], [0.634, 2.36, 18.396], [1.213, 4.392, 20.194], [10.164, -0.665, 20.559], [9.872, -0.516, 22.796], [1.382, 7.179, 14.581], [2.528, 4.55, 13.323], [3.951, 1.706, 16.822], [7.909, 3.394, 14.792], [4.277, 1.322, 18.245], [3.528, 4.889, 12.144], [7.256, 1.315, 14.734], [6.286, 5.617, 16.96], [2.19, 2.609, 20.503], [9.919, 7.996, 18.574], [5.151, 1.232, 15.929], [5.395, 5.438, 18.218], [2.297, 6.004, 14.045], [0.699, 7.844, 13.307], [6.332, 9.546, 15.292], [3.201, 5.773, 16.744], [3.098, 3.528, 14.18], [8.897, 8.76, 16.442], [2.113, 8.305, 15.293], [2.763, 4.355, 17.073], [0.555, 1.917, 16.258], [1.537, 3.892, 16.372], [7.259, 0.462, 17.134], [3.967, 3.3, 16.785], [6.57, 0.477, 15.779], [4.878, 3.058, 20.608]]}, "notes_on_the_results": {"known_limit": "Where our DFT code holds a lanthanide's 4f shell in the core, it uses pslibrary's PAW files with an added f projector. That projector was set by agreement with VASP, so a repeat in VASP isn't wholly independent. "}, "run_times": ["melt and quench of 2 cells with the learned potential PET-MAD, 64 runs (170 atoms): 3,767 to 6,128 s each on 4 vCPUs (AMD EPYC).", "r²SCAN relaxation in our DFT code, 128 runs (170 atoms): 126 to 942 s each on 16 vCPUs (AMD EPYC, Intel Xeon).", "HSE06 single point in our DFT code, 4 runs (170 atoms): 458 to 932 s each on 16 vCPUs (AMD EPYC, Intel Xeon)."]}